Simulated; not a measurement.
{"material": "monolayer ZrS₂ on In(001)", "family": "contacts to monolayer semiconductors", "design": {"channel": "ZrS2", "contact": "In", "face": "(001)"}, "system": "monolayer ZrS₂ on In(001)", "channel": "ZrS₂", "contact": "In", "contact_structure": "body-centred tetragonal", "contact_face": "(001)", "method": "One unstrained sheet on a slab of the contact, relaxed in r²SCAN+rVV10 by our DFT code, with 0.1 eV of Gaussian smearing, from a structure that the learned potential PET-MAD had chosen and relaxed. The Fermi level and the electrostatic potential are from r²SCAN+rVV10 single points in our DFT code. The work of separation is from r²SCAN+rVV10 single points on the whole and its two parts, in our DFT code. The free sheet's HSE06 band edges, from our DFT code, with corrections for spin–orbit coupling and the k-mesh from r²SCAN+rVV10 in VASP 6.6.1 (our patched build), are placed by the electrostatic potential at the sheet's innermost atoms. The values are the cells' weighted mean. The sheet can shift the work function even of this contact's underside, so that is taken from a single point on each bare slab, with the contact's atoms left in place, in r²SCAN+rVV10 in our DFT code. The change in the vacuum level is counted from that bare underside too, so it includes any change that the sheet makes by moving the contact's top atoms.", "check_against_measurements": {"summary": "Against published spectra of 18 monolayers on clean conductors (such as those of Bruix et al.), hole barriers were 0.20 eV off (root mean square, and 0.64 at worst), and the change from one channel to another 0.13 eV off, while three monolayer transistors' electron barriers (Xing et al. and Liu et al.) were 0.16 to 0.63 eV under the calculated ones. The change from one contact to another is much less sure: in those spectra it was 0.23 eV off, no better than predicting no change (0.20), and in devices, mostly of thicker flakes that were calculated as one sheet, it was 0.34 eV off against 0.42, a gain that rests on one laboratory's series, with only 5 of 14 large calculated changes measured at half their size or more. One more measured contact gave no result, as its relaxation didn't settle. A later comparison, with one spectrum each of MoSSe, WSSe, PtTe₂, phosphorene, arsenene and PbI₂ (such as that of Sakano et al.), was worse: their hole barriers were 0.38 eV off (0.73 for phosphorene), and a change of channel 0.41 eV, against 0.73 for predicting none. Beyond those, only the dichalcogenides of Mo and W, PtSe₂, InSe and GaSe were compared. The other properties, the metallic compounds and most of the other contacts weren't.", "properties": {"electron barrier": {"bar": "missed, with an error of 0.23 eV in a change of contact in spectra, against 0.20 for predicting no change, though it met the bar in devices and, over all the spectra, for a change of channel", "least_change_taken_as_resolved": "0.45 eV"}, "hole barrier": {"bar": "missed, with an error of 0.23 eV in a change of contact in spectra, against 0.20 for predicting no change, though it met the bar in devices and, over all the spectra, for a change of channel", "least_change_taken_as_resolved": "0.45 eV"}}, "failed": {"a barrier's change between two contacts, against spectra": "an error in a change of 0.23 eV, against a bar of 0.40 and 0.20 for predicting no change, though it beat that against devices"}}, "limits": "This is an ideal, clean and static contact to an undoped sheet, unlike a metal that is evaporated straight onto one. The free sheet's edges are moved rigidly, which leaves out the contact's screening of the gap and the mixing of their states. Barriers read from transistors can be far lower. Only pure Fe, Co and Ni have spin, and no charge density wave is looked for, though a contact's free top layer can relax into one. A thin slab's work function and the change in its vacuum level swing with its thickness, and the sheet can settle differently on each slab. Here the two slabs' changes are 0.02 eV apart (0.5% of the work function).", "definitions": "The electron barrier is the sheet's conduction edge less the Fermi level, and the hole barrier the Fermi level less its valence edge. The spacing is between the two facing planes of atoms. The work of separation parts the two without letting either relax.", "free_sheet": {"structure": "1T", "lattice_A": [3.678, 3.678], "ionisation_energy_eV": 7.059, "electron_affinity_eV": 5.073}, "values": {"electron_barrier_eV": null, "hole_barrier_eV": null, "work_function_of_slab_underside_eV": 3.966, "vacuum_level_change_on_adding_sheet_eV": 1.308, "rigid_work_of_separation_J_per_m2": 0.553, "spacing_between_outer_planes_A": 2.896}, "cells": [{"contact_thickness": "4 planes", "contact_strains": [0.0026, -0.0077], "area_A2": 82.01, "weight": 0.5, "values": {"electron_barrier_eV": null, "hole_barrier_eV": null, "work_function_of_slab_underside_eV": 3.96, "vacuum_level_change_on_adding_sheet_eV": 1.318, "rigid_work_of_separation_J_per_m2": 0.534, "spacing_between_outer_planes_A": 2.911}, "largest_force_eV_per_A": 0.01, "structure_from_learned_potential": {"cell_A": [[-0.0, 6.371, 0.0], [-12.873, -3.185, 0.0], [0.0, 0.0, 27.41]], "symbols": ["Zr", "S", "S", "Zr", "S", "S", "Zr", "S", "S", "Zr", "S", "S", "Zr", "S", "S", "Zr", "S", "S", "Zr", "S", "S", "In", "In", "In", "In", "In", "In", "In", "In", "In", "In", "In", "In", "In", "In", "In", "In", "In", "In", "In", "In", "In", "In", "In", "In", "In", "In", "In", "In", "In", "In", "In", "In"], "positions_A": [[-23.05, 1.923, 18.98], [-23.058, 4.044, 20.407], [-21.22, 2.983, 17.481], [-19.376, 1.927, 18.976], [-19.38, 4.043, 20.408], [-17.536, 2.985, 17.482], [-21.221, 5.1, 18.98], [-21.215, 7.231, 20.401], [-19.376, 6.165, 17.495], [-15.705, 1.926, 18.98], [-15.699, 4.044, 20.41], [-13.857, 2.984, 17.489], [-17.537, 5.098, 18.985], [-17.541, 7.232, 20.402], [-15.701, 6.166, 17.497], [-12.028, 1.92, 18.982], [-12.019, 4.045, 20.406], [-10.181, 2.982, 17.493], [-13.855, 5.103, 18.985], [-13.863, 7.232, 20.406], [-12.026, 6.167, 17.49], [-0.054, -0.074, 14.558], [-3.246, -0.065, 14.508], [-6.42, -0.062, 14.487], [-9.599, -0.068, 14.526], [0.068, 3.113, 14.577], [-3.183, 3.124, 14.595], [-6.436, 3.126, 14.598], [-9.69, 3.12, 14.583], [-1.609, 4.778, 11.974], [-4.828, 4.778, 11.974], [-8.046, -1.593, 11.974], [-11.264, -1.593, 11.974], [-1.609, 1.593, 11.974], [-4.828, 1.593, 11.974], [-8.046, 1.593, 11.974], [-11.264, 1.593, 11.974], [-3.218, 3.185, 9.498], [-6.437, 3.185, 9.498], [-9.655, 3.185, 9.498], [0.0, 0.0, 9.498], [-3.218, 0.0, 9.498], [-6.437, 0.0, 9.498], [-9.655, 0.0, 9.498], [0.0, 3.185, 9.498], [-4.828, 1.593, 7.0], [-8.046, 1.593, 7.0], [-11.264, 1.593, 7.0], [-1.609, 4.778, 7.0], [-4.828, 4.778, 7.0], [-8.046, -1.593, 7.0], [-11.264, -1.593, 7.0], [-1.609, 1.593, 7.0]]}, "structure_after_dft": {"cell_A": [[-0.0, 6.371, 0.0], [-12.873, -3.185, 0.0], [0.0, 0.0, 27.41]], "symbols": ["Zr", "S", "S", "Zr", "S", "S", "Zr", "S", "S", "Zr", "S", "S", "Zr", "S", "S", "Zr", "S", "S", "Zr", "S", "S", "In", "In", "In", "In", "In", "In", "In", "In", "In", "In", "In", "In", "In", "In", "In", "In", "In", "In", "In", "In", "In", "In", "In", "In", "In", "In", "In", "In", "In", "In", "In", "In"], "positions_A": [[-23.047, 1.923, 18.994], [-23.053, 4.042, 20.426], [-21.224, 2.988, 17.494], [-19.374, 1.926, 18.981], [-19.375, 4.04, 20.421], [-17.534, 2.988, 17.492], [-21.217, 5.101, 18.995], [-21.21, 7.232, 20.416], [-19.377, 6.164, 17.498], [-15.701, 1.924, 18.99], [-15.699, 4.042, 20.424], [-13.852, 2.986, 17.501], [-17.536, 5.099, 18.993], [-17.539, 7.231, 20.414], [-15.697, 6.166, 17.502], [-12.024, 1.92, 19.001], [-12.016, 4.045, 20.425], [-10.182, 2.982, 17.503], [-13.854, 5.104, 19.0], [-13.862, 7.231, 20.424], [-12.026, 6.171, 17.503], [-0.083, -0.081, 14.601], [-3.269, -0.066, 14.554], [-6.425, -0.06, 14.527], [-9.584, -0.07, 14.574], [0.091, 3.109, 14.615], [-3.158, 3.117, 14.616], [-6.442, 3.12, 14.609], [-9.719, 3.109, 14.613], [-1.609, 4.778, 11.99], [-4.828, 4.778, 11.99], [-8.046, -1.593, 11.99], [-11.264, -1.593, 11.99], [-1.609, 1.593, 11.99], [-4.828, 1.593, 11.99], [-8.046, 1.593, 11.99], [-11.264, 1.593, 11.99], [-3.218, 3.185, 9.454], [-6.437, 3.185, 9.454], [-9.655, 3.185, 9.454], [0.0, 0.0, 9.454], [-3.218, 0.0, 9.454], [-6.437, 0.0, 9.454], [-9.655, 0.0, 9.454], [0.0, 3.185, 9.454], [-4.828, 1.593, 6.961], [-8.046, 1.593, 6.961], [-11.264, 1.593, 6.961], [-1.609, 4.778, 6.961], [-4.828, 4.778, 6.961], [-8.046, -1.593, 6.961], [-11.264, -1.593, 6.961], [-1.609, 1.593, 6.961]]}}, {"contact_thickness": "5 planes", "contact_strains": [0.0026, -0.0077], "area_A2": 82.01, "weight": 0.5, "values": {"electron_barrier_eV": null, "hole_barrier_eV": null, "work_function_of_slab_underside_eV": 3.971, "vacuum_level_change_on_adding_sheet_eV": 1.298, "rigid_work_of_separation_J_per_m2": 0.571, "spacing_between_outer_planes_A": 2.881}, "largest_force_eV_per_A": 0.02, "structure_from_learned_potential": {"cell_A": [[-0.0, 6.371, 0.0], [-12.873, -3.185, 0.0], [0.0, 0.0, 29.94]], "symbols": ["Zr", "S", "S", "Zr", "S", "S", "Zr", "S", "S", "Zr", "S", "S", "Zr", "S", "S", "Zr", "S", "S", "Zr", "S", "S", "In", "In", "In", "In", "In", "In", "In", "In", "In", "In", "In", "In", "In", "In", "In", "In", "In", "In", "In", "In", "In", "In", "In", "In", "In", "In", "In", "In", "In", "In", "In", "In", "In", "In", "In", "In", "In", "In", "In", "In"], "positions_A": [[-16.044, 1.968, 21.504], [-16.045, 4.085, 22.934], [-14.199, 3.024, 20.014], [-12.371, 1.966, 21.512], [-12.368, 4.086, 22.94], [-10.522, 3.026, 20.026], [-14.202, 5.14, 21.509], [-14.209, 7.271, 22.93], [-12.365, 6.209, 20.027], [-8.694, 1.96, 21.515], [-8.684, 4.087, 22.939], [-6.85, 3.024, 20.026], [-10.521, 5.146, 21.518], [-10.529, 7.273, 22.94], [-8.693, 6.21, 20.024], [-5.012, 1.954, 21.506], [-5.007, 4.085, 22.929], [-3.17, 3.021, 20.022], [-6.844, 5.151, 21.51], [-6.847, 7.271, 22.938], [-5.013, 6.208, 20.012], [-0.033, -0.029, 17.034], [-3.218, -0.038, 17.0], [-6.4, -0.031, 17.023], [-9.601, -0.031, 17.071], [0.036, 3.157, 17.098], [-3.21, 3.149, 17.11], [-6.454, 3.154, 17.098], [-9.696, 3.154, 17.073], [-1.609, 4.778, 14.504], [-4.828, 4.778, 14.504], [-8.046, -1.593, 14.504], [-11.264, -1.593, 14.504], [-1.609, 1.593, 14.504], [-4.828, 1.593, 14.504], [-8.046, 1.593, 14.504], [-11.264, 1.593, 14.504], [-3.218, 3.185, 11.991], [-6.437, 3.185, 11.991], [-9.655, 3.185, 11.991], [0.0, 0.0, 11.991], [-3.218, 0.0, 11.991], [-6.437, 0.0, 11.991], [-9.655, 0.0, 11.991], [0.0, 3.185, 11.991], [-4.828, 1.593, 9.494], [-8.046, 1.593, 9.494], [-11.264, 1.593, 9.494], [-1.609, 4.778, 9.494], [-4.828, 4.778, 9.494], [-8.046, -1.593, 9.494], [-11.264, -1.593, 9.494], [-1.609, 1.593, 9.494], [-6.437, 0.0, 7.0], [-9.655, 0.0, 7.0], [-12.873, 0.0, 7.0], [-3.218, 3.185, 7.0], [-6.437, 3.185, 7.0], [-9.655, 3.185, 7.0], [-12.873, -3.185, 7.0], [-3.218, 0.0, 7.0]]}, "structure_after_dft": {"cell_A": [[-0.0, 6.371, 0.0], [-12.873, -3.185, 0.0], [0.0, 0.0, 29.94]], "symbols": ["Zr", "S", "S", "Zr", "S", "S", "Zr", "S", "S", "Zr", "S", "S", "Zr", "S", "S", "Zr", "S", "S", "Zr", "S", "S", "In", "In", "In", "In", "In", "In", "In", "In", "In", "In", "In", "In", "In", "In", "In", "In", "In", "In", "In", "In", "In", "In", "In", "In", "In", "In", "In", "In", "In", "In", "In", "In", "In", "In", "In", "In", "In", "In", "In", "In"], "positions_A": [[-16.041, 1.974, 21.429], [-16.041, 4.087, 22.871], [-14.195, 3.039, 19.936], [-12.367, 1.97, 21.438], [-12.362, 4.089, 22.872], [-10.516, 3.035, 19.943], [-14.198, 5.146, 21.447], [-14.204, 7.282, 22.862], [-12.365, 6.215, 19.948], [-8.689, 1.964, 21.447], [-8.681, 4.094, 22.869], [-6.844, 3.029, 19.948], [-10.517, 5.15, 21.447], [-10.527, 7.279, 22.87], [-8.693, 6.221, 19.942], [-5.008, 1.96, 21.447], [-5.004, 4.097, 22.861], [-3.168, 3.026, 19.948], [-6.84, 5.157, 21.436], [-6.846, 7.274, 22.872], [-5.011, 6.225, 19.935], [-0.047, -0.041, 17.03], [-3.224, -0.041, 16.987], [-6.4, -0.041, 17.017], [-9.596, -0.045, 17.076], [0.048, 3.143, 17.1], [-3.213, 3.143, 17.101], [-6.478, 3.143, 17.102], [-9.717, 3.141, 17.085], [-1.609, 4.778, 14.526], [-4.828, 4.778, 14.526], [-8.046, -1.593, 14.526], [-11.264, -1.593, 14.526], [-1.609, 1.593, 14.526], [-4.828, 1.593, 14.526], [-8.046, 1.593, 14.526], [-11.264, 1.593, 14.526], [-3.218, 3.185, 12.009], [-6.437, 3.185, 12.009], [-9.655, 3.185, 12.009], [0.0, 0.0, 12.009], [-3.218, 0.0, 12.009], [-6.437, 0.0, 12.009], [-9.655, 0.0, 12.009], [0.0, 3.185, 12.009], [-4.828, 1.593, 9.544], [-8.046, 1.593, 9.544], [-11.264, 1.593, 9.544], [-1.609, 4.778, 9.544], [-4.828, 4.778, 9.544], [-8.046, -1.593, 9.544], [-11.264, -1.593, 9.544], [-1.609, 1.593, 9.544], [-6.437, 0.0, 7.098], [-9.655, 0.0, 7.098], [-12.873, 0.0, 7.098], [-3.218, 3.185, 7.098], [-6.437, 3.185, 7.098], [-9.655, 3.185, 7.098], [-12.873, -3.185, 7.098], [-3.218, 0.0, 7.098]]}}], "notes_on_the_results": {"why_null": "Values of electron_barrier_eV and hole_barrier_eV that aren't known to be sound are left out."}, "run_times": ["starting structure from the learned potential PET-MAD, 2 runs (53 to 61 atoms): 33 to 35 s each on 16 vCPUs (AMD EPYC).", "r²SCAN+rVV10 relaxation in our DFT code, 2 runs (53 to 61 atoms): 145 to 198 s each on 16 vCPUs (AMD EPYC, Intel Xeon).", "r²SCAN+rVV10 single point in our DFT code, 2 runs (53 to 61 atoms): 77 to 99 s each on 16 vCPUs (AMD EPYC).", "r²SCAN+rVV10 single points on the whole and its two parts in our DFT code, 2 runs (53 to 61 atoms): 140 to 194 s each on 16 vCPUs (AMD EPYC, Intel Xeon).", "single point in r²SCAN+rVV10, in our DFT code, 2 runs (32 to 40 atoms): 46 to 114 s each on 8 vCPUs (AMD EPYC, Intel Xeon)."]}